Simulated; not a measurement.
{"subject": "Segregation of As in place of Si to the coincidence interface of B20 CoSi(001) with Ti(0001)", "series": ["Guests in place of Si at the coincidence interface of B20 CoSi(001) with Ti(0001), in which the guest changes", "As in place of Si at the interfaces of CoSi (B20), in which the other material or the faces that meet changes"], "method": "Plane-wave PAW r²SCAN, at a cutoff of 510 eV, with no spin–orbit coupling, zero-point energy or entropy. The periodic cell has 204 sites and one guest for every 1.15 nm² of the interface, 8.8 Å from its images. Its size is fixed, and its second interface, whose atoms are held, is 13.6 Å away across the CoSi. The learned potential PET-MAD proposed forms at the interface from 77 starts. r²SCAN relaxed 11 of those forms, mostly the likeliest to be lowest. The perfect crystal, in a cell of 128 sites, was searched likewise. Throughout, the perfect crystal included, the guest replaces one Si atom. It may prefer another sort of site, which isn't compared here. A guest beside a vacancy wasn't tried, and a large one may lie lower there. Nor was it tried on the sites of the Ti or inside that, where it may lie lower. Relaxations ran to 0.015 eV/Å, looser than the program's default, on 3 k-points with a Gaussian smearing of 0.25 eV. Each energy is a single point on 22 k-points, at a smearing of 0.15 eV, with a search for lower electronic states, extrapolated to no smearing. In those the program solves a few k-points and interpolates to the rest, which isn't its default, and the search's trials take a coarser mesh. The other cells' meshes are about as dense. The other methods are such single points on r²SCAN's lowest structures, scaled to their own volume of CoSi: PBEsol (390 eV, lengths × 1.0007) and RPBE (390 eV, lengths × 1.0174). Neighbours are an element's atoms up to 1.25 times as far as its nearest. A Bader charge is left out where the program warned that the basins are ill-defined. A segregation energy is a form's energy less that of the guest's lowest form in the perfect crystal, so a negative one means that the interface binds it. Whether the guest would dissolve or precipitate isn't tested.", "known_errors": "In our tests on 6 cases at interfaces, twice the area moved the lowest segregation energy by 0.04 eV on average (8% of the mean size, and at most 0.11 eV), and the change in the work of separation by 0.07 eV on average (8% of the mean size, and at most 0.18 eV). Harder searches on other potentials found a form over 0.05 eV lower, in the bulk or at the interface, in none of 20 random cases, and on the faces in 4 of 20. None of those tests had a compound wire or SiO2. ", "lab_check": "Too few measurements could be compared to pass or fail our segregation energies at interfaces. Against the only one, a loosely measured enthalpy at Al's interface with Al₂O₃, r²SCAN bound the guest too weakly, by 57% of the measured size.", "clean_interface": {"method": "r²SCAN", "surface_cells_of_wire_and_partner": [6, 15], "angle_between_their_shortest_lattice_vectors_deg": 0.0, "wire_strain_percent": 0, "partner_principal_strains_percent": [3.4, -0.5], "wire_thickness_A": 13.6, "partner_thickness_A": 8.8, "wire_atoms_in_a_full_layer": 24, "wire_atoms_added_at_the_interface": 0, "wires_outer_layers": [{"atoms": 24, "spacing_from_the_partners_first_layer_A": 2.34}], "pairs_across_the_interface": {"Co-Ti": {"shortest_A": 2.24, "within_3.43_A": {"pairs_per_nm2": 28.6, "mean_A": 2.86}}, "Si-Ti": {"shortest_A": 2.48, "within_3.25_A": {"pairs_per_nm2": 24.3, "mean_A": 2.77}}}, "work_of_separation_J_m2": 3.89, "work_of_parting_one_layer_within_the_wire_J_m2": 3.43, "partner": "Every layer of it has distorted, by 0.4 to 0.59 Å.", "doubts": ["Some of these results are doubtful; see the notes after them."], "found_by": "learned potentials' searches over translations and the number of the wire's formula units, with the lowest forms relaxed in r²SCAN. The orientation and termination were chosen, and the interface was kept sharp.", "notes_on_the_results": {"doubts": ["It has an electronic state 0.20 eV a cell below the one in which it was relaxed."]}}, "doubts": ["Some of these results are doubtful; see the notes after them."], "in_the_perfect_crystal": [{"form": "in place of Si", "r²SCAN": {"site_without_the_guest": {"neighbours": "7 Co at a mean 2.35 Å and 6 Si at a mean 2.71 Å", "Voronoi_volume_A3": 10.6}, "guest_to_neighbours_A": {"Co": [2.31, 2.32, 2.32, 2.32, 2.41, 2.41, 2.41], "Si": [2.76, 2.76, 2.76, 2.77, 2.77, 2.77]}, "guest_Voronoi_volume_A3": 10.9, "largest_move_of_the_host_A": 0.06, "guest_Bader_charge_e": -0.19}}], "at_the_interface": [{"form": "in place of Si, 0.9 Å from the plane (the roomiest site)", "such_places_per_nm2": 0.87, "r²SCAN": {"site_without_the_guest": {"neighbours": "5 Co at a mean 2.39 Å, 4 Ti at a mean 2.84 Å and 3 Si at a mean 2.70 Å", "Voronoi_volume_A3": 12.4}, "guest_to_neighbours_A": {"Co": [2.4, 2.43, 2.43, 2.43, 2.49], "Ti": [2.51, 2.75, 2.96, 3.13], "Si": [2.75, 2.82, 2.89]}, "guest_Voronoi_volume_A3": 13.1, "largest_move_of_the_host_A": 0.09, "segregation_energy_eV": -1.0}}, {"form": "in place of Si, 0.9 Å from the plane", "such_places_per_nm2": 0.87, "r²SCAN": {"site_without_the_guest": {"neighbours": "5 Co at a mean 2.38 Å, 3 Ti at a mean 2.66 Å and 3 Si at a mean 2.70 Å", "Voronoi_volume_A3": 12.0}, "guest_to_neighbours_A": {"Co": [2.34, 2.41, 2.44, 2.45, 2.46], "Ti": [2.54, 2.58, 2.8], "Si": [2.77, 2.82, 2.84]}, "guest_Voronoi_volume_A3": 12.5, "largest_move_of_the_host_A": 0.07, "guest_Bader_charge_e": -0.72, "segregation_energy_eV": -0.98}}, {"form": "in place of Si, 1.0 Å from the plane", "such_places_per_nm2": 0.87, "r²SCAN": {"site_without_the_guest": {"neighbours": "5 Co at a mean 2.36 Å, 3 Ti at a mean 2.65 Å and 3 Si at a mean 2.66 Å", "Voronoi_volume_A3": 11.7}, "guest_to_neighbours_A": {"Co": [2.34, 2.38, 2.41, 2.42, 2.49], "Ti": [2.48, 2.69, 2.72], "Si": [2.68, 2.8, 2.85]}, "guest_Voronoi_volume_A3": 12.3, "largest_move_of_the_host_A": 0.09, "guest_Bader_charge_e": -0.73, "segregation_energy_eV": -0.94}}, {"form": "in place of Si, 1.1 Å from the plane", "such_places_per_nm2": 0.87, "r²SCAN": {"site_without_the_guest": {"neighbours": "5 Co at a mean 2.34 Å, 3 Ti at a mean 2.81 Å and 3 Si at a mean 2.64 Å", "Voronoi_volume_A3": 11.9}, "guest_to_neighbours_A": {"Co": [2.29, 2.31, 2.32, 2.45, 2.6], "Ti": [2.43, 2.89, 3.04], "Si": [2.64, 2.7, 2.89]}, "guest_Voronoi_volume_A3": 12.6, "largest_move_of_the_host_A": 0.08, "guest_Bader_charge_e": -0.64, "segregation_energy_eV": -0.91}}, {"form": "in place of Si, 0.9 Å from the plane", "such_places_per_nm2": 0.87, "r²SCAN": {"site_without_the_guest": {"neighbours": "5 Co at a mean 2.39 Å, 4 Ti at a mean 2.81 Å and 3 Si at a mean 2.71 Å", "Voronoi_volume_A3": 12.2}, "guest_to_neighbours_A": {"Co": [2.36, 2.37, 2.41, 2.44, 2.6], "Ti": [2.56, 2.67, 2.72], "Si": [2.73, 2.88, 2.88]}, "guest_Voronoi_volume_A3": 12.8, "largest_move_of_the_host_A": 0.09, "segregation_energy_eV": -0.9}}, {"form": "in place of Si, 1.1 Å from the plane", "such_places_per_nm2": 0.87, "r²SCAN": {"site_without_the_guest": {"neighbours": "5 Co at a mean 2.32 Å, 2 Ti at a mean 2.57 Å and 3 Si at a mean 2.64 Å", "Voronoi_volume_A3": 11.8}, "guest_to_neighbours_A": {"Co": [2.25, 2.32, 2.39, 2.49, 2.52], "Ti": [2.45, 2.63], "Si": [2.65, 2.85, 2.86]}, "guest_Voronoi_volume_A3": 12.8, "largest_move_of_the_host_A": 0.12, "guest_Bader_charge_e": -0.68, "segregation_energy_eV": -0.9}}, {"form": "in place of Si, 3.2 Å from the plane (the tightest site)", "such_places_per_nm2": 0.87, "r²SCAN": {"site_without_the_guest": {"neighbours": "7 Co at a mean 2.33 Å and 6 Si at a mean 2.74 Å", "Voronoi_volume_A3": 10.5}, "guest_to_neighbours_A": {"Co": [2.3, 2.32, 2.32, 2.34, 2.37, 2.37, 2.4], "Si": [2.73, 2.76, 2.78, 2.79, 2.82, 2.92]}, "guest_Voronoi_volume_A3": 10.9, "largest_move_of_the_host_A": 0.1, "guest_Bader_charge_e": -0.2, "segregation_energy_eV": -0.12}}], "lowest_form": {"segregation_energy_eV": {"r²SCAN": -1.0, "PBEsol": -0.93, "RPBE": -0.89}, "agreement": "The methods agree on the sign. In r²SCAN, PBEsol and RPBE the interface binds the guest. They span 0.11 eV, or 11% of the largest."}, "cohesion": {"method": "The cell is parted between its two materials by 13 Å of vacuum, with a dipole correction, and relaxed. The change in the work of separation is the guest's energy on the faces less that in its lowest form at the interface (Rice and Wang's measure), so a positive one strengthens it and a negative one embrittles it. This is ideal brittle parting, with no plasticity, and it matters only as far as the guest gathers there. r²SCAN relaxed 3 of the potential's forms on the faces. The two materials stay joined at the cell's second interface.", "lab_check": "This sort missed its lab check, of the sign of a guest's effect on adhesion. With the guest in the lowest form that counted on either face, r²SCAN (in some cases r²SCAN+rVV10) had the right sign in 12 of 13 cases where it lowers a measured adhesion, and in 6 of 11 where it raises one (3 of 11 before we found values on oxides' faces unsound, and stopped counting them). With the guest kept on the wire's face those were 9 of 13 and 9 of 11. Most of the measurements are loose, and a bare face can be far more reactive than a real one.", "doubts": ["Some of these results are doubtful; see the notes after them."], "with_the_guest_on_the_face_of_the_wire": {"form": "in place of Si, 0.3 Å beyond the outermost plane of the face of CoSi", "r²SCAN": {"site_without_the_guest": {"neighbours": "5 Co at a mean 2.35 Å and 3 Si at a mean 2.66 Å"}, "guest_to_neighbours_A": {"Co": [2.38, 2.39, 2.4, 2.53, 2.54], "Si": [2.8, 2.86, 2.88]}, "largest_move_of_the_host_A": 0.09, "guest_Bader_charge_e": -0.29, "change_in_work_function_eV": -0.03, "segregation_energy_eV": -1.74}, "change_in_work_of_separation_eV_per_guest": {"r²SCAN": -0.74, "PBEsol": -0.58, "RPBE": -0.68}, "at_this_coverage": {"r²SCAN": {"J_m2": -0.1, "percent_of_the_clean_work": -2.6}}, "agreement": "The methods agree on the sign. In r²SCAN, PBEsol and RPBE it lowers the work of this parting, which isn't the easiest. They span 0.16 eV, or 22% of the largest."}, "with_the_guest_on_the_face_of_the_other_material": {"form": "1.5 Å beyond the outermost plane of the face of Ti, with one Si site left empty on the other face", "r²SCAN": {"site_without_the_guest": {"neighbours": "5 Co at a mean 2.35 Å and 3 Si at a mean 2.66 Å"}, "guest_to_neighbours_A": {"Ti": [2.5, 2.51, 2.73, 2.79]}, "largest_move_of_the_host_A": 0.29, "change_in_work_function_eV": 0.25, "segregation_energy_eV": -1.76}, "change_in_work_of_separation_eV_per_guest": {"r²SCAN": -0.76, "PBEsol": 0.02, "RPBE": -0.55}, "at_this_coverage": {"r²SCAN": {"J_m2": -0.11, "percent_of_the_clean_work": -2.7}}, "agreement": "In r²SCAN and RPBE it lowers the work of separation of the interface. In PBEsol the value is within 0.05 eV of zero. They span 0.78 eV, or 103% of the largest."}, "notes_on_the_results": {"doubts": ["In r²SCAN, PBEsol and RPBE, on the faces, the cell without the guest is magnetic, and the guest can change its moments.", "The clean CoSi parts more easily within itself, so this isn't where the joint would break, and its own atoms may also gain by staying on the other face."]}}, "structure": {"about": "The lowest form at the interface, relaxed in r²SCAN, in Å, from the guest outwards. The interface is normal to z.", "cell": [[8.764, 0.0, 0.0], [-4.382, 13.147, 0.0], [-0.557, 0.852, 22.426]], "atoms": "As 0.00 0.00 0.00; Co 0.91 2.22 -0.12; Co 2.22 0.02 -0.99; Co -2.18 0.03 -1.08; Co 0.87 -2.25 -0.29; Co 0.02 0.97 -2.29; Ti 0.46 0.96 2.27; Ti -1.17 -2.02 1.46; Si -1.31 -2.12 -1.16; Si -1.32 2.31 -0.92; Si 0.92 -1.26 -2.43; Ti -2.44 0.58 1.57; Ti 1.90 -1.84 1.68; Ti 3.15 0.98 1.71; Co -1.25 -1.18 -3.29; Ti -1.27 3.14 1.64; Si 3.11 -2.11 -0.90; Si -2.12 0.97 -3.17; Si 3.11 2.32 -0.75; Si 2.25 0.97 -3.12; Si 0.88 3.14 -2.32; Co -3.35 -2.18 -0.22; Ti 0.32 -1.24 3.88; Co -3.44 2.27 -0.08; Co 0.03 -3.42 -2.46; Ti 1.84 3.48 1.62; Si -0.15 -4.27 -0.26; Si -4.31 -0.03 -0.20; Si -3.50 -1.23 -2.43; Si 0.02 4.54 -0.11; Si 0.07 0.14 -4.56; Ti -1.39 1.84 4.02; Co 3.13 -1.19 -3.27; Co -1.25 3.21 -3.20; Ti 0.39 -4.36 2.16; Ti -2.32 -0.75 4.24; Co 2.20 -4.30 -1.10; Co -2.23 -4.31 -1.23; Ti 3.03 -0.73 3.92; Co -4.38 1.01 -2.29; Co -2.20 4.47 -0.98; Co 2.19 4.48 -0.99; Co 0.93 2.28 -4.47; Co 0.94 -2.11 -4.57; Ti 2.10 1.93 4.30; Si -2.13 -3.44 -3.30; Si 2.25 -3.43 -3.24; Si -3.51 3.15 -2.32; Ti -1.42 -3.38 3.89; Ti -2.44 -4.60 1.52; Ti 4.78 -1.69 1.99; Co 3.12 3.20 -3.20; Ti 0.31 4.02 3.89; Ti -3.99 3.34 2.11; Ti 2.09 -3.38 4.18; Ti -3.98 1.39 3.97; Co 2.20 0.09 -5.41; Co -2.19 0.09 -5.42; Co 0.00 5.41 -2.28; Ti 2.91 -4.90 1.52; Si -1.31 -2.06 -5.43; Si -1.31 2.33 -5.35; Co 4.39 -3.35 -2.43; Ti 0.21 0.68 6.05; Co -3.46 -2.10 -4.57; Co -3.45 2.29 -4.48; Si 4.46 -4.23 -0.32; Si 0.89 -5.62 -2.42; Si -4.35 4.53 -0.14; Si -4.32 0.15 -4.56; Si 0.07 -4.27 -4.64; Ti -2.43 5.63 1.61; Co 0.86 -6.33 -0.17; Si 0.05 4.52 -4.55; Ti 0.41 6.12 2.07; Si 3.08 -2.06 -5.41; Si -2.13 5.35 -3.16; Si 3.07 2.33 -5.35; Si 2.24 5.34 -3.17; Co -1.26 -5.58 -3.31; Ti -2.34 4.47 4.29; Si -1.33 -6.41 -1.00; Ti -0.71 -1.88 6.33; Co 0.01 1.01 -6.68; Ti 1.93 -1.47 6.37; Si 0.89 -1.24 -6.76; Ti -2.45 1.19 6.49; Ti 4.69 -3.88 3.75; Si 3.07 -6.44 -0.81; Co 3.12 -5.58 -3.28; Ti -0.66 3.34 6.37; Co -4.36 5.39 -2.32; Co 2.21 -4.31 -5.49; Co -2.19 -4.31 -5.50; Co -2.18 4.47 -5.43; Co 2.20 4.47 -5.43; Ti 3.68 0.68 6.36; Si 0.87 3.16 -6.72; Ti 0.27 -4.52 5.96; Co 0.01 -3.40 -6.76; Ti -2.31 -5.99 4.17; Si 4.43 -4.26 -4.63; Ti 2.01 3.85 6.38; Si -3.50 -1.24 -6.78; Si -4.33 4.52 -4.56; Co -1.27 -1.21 -7.62; Ti 4.62 -1.97 6.02; Ti 3.02 -6.07 3.95; Ti -2.36 -4.05 6.31; Si -2.14 0.96 -7.54; Si 2.26 0.96 -7.53; Co 0.93 -6.50 -4.55; Co -4.37 1.01 -6.69; Si 5.23 -5.63 -2.45; Ti -4.14 3.33 6.16; Si -3.51 3.15 -6.74; Ti -5.71 4.50 3.94; Co 3.12 -1.20 -7.63; Co -1.27 3.21 -7.59; Ti -5.55 6.04 1.59; Co 5.33 -6.45 -0.14; Ti 1.87 1.72 8.03; Ti 0.27 5.94 6.06; Si -1.32 -6.45 -5.43; Ti 3.71 -4.60 6.26; Co 0.00 5.38 -6.73; Si -2.14 -3.45 -7.64; Ti -2.48 -0.97 8.25; Si 2.26 -3.44 -7.63; Ti -3.99 6.66 3.86; Co 4.39 -3.39 -6.77; Ti 0.45 -0.66 8.72; Co 3.12 3.21 -7.60; Si 0.07 0.12 -8.88; Si 0.88 -5.63 -6.82; Si 3.06 -6.45 -5.42; Ti -0.81 1.89 8.74; Ti 1.99 -3.62 8.10; Co 0.94 2.28 -8.84; Co 0.95 -2.12 -8.91; Ti 3.49 -0.94 8.60; Ti -0.74 -3.20 8.76; Ti -2.44 6.43 6.43; Si -2.14 5.34 -7.60; Co 5.31 -6.51 -4.56; Si 2.25 5.34 -7.60; Co -1.26 -5.58 -7.69; Ti -2.45 4.28 8.26; Co -4.37 5.38 -6.73; Co -3.45 2.28 -8.87; Ti 0.52 4.43 8.72; Co -3.45 -2.12 -8.93; Si 4.45 0.12 -8.93; Si 0.06 -4.27 -9.03; Co 2.21 0.12 -9.74; Co -2.19 0.05 -9.75; Co 3.12 -5.58 -7.70; Ti -4.36 2.03 8.81; Si 0.05 4.52 -8.97; Si -1.33 2.33 -9.69; Si -1.32 -2.05 -9.77; Ti -5.08 6.04 6.27; Si 5.26 -5.63 -6.82; Ti 0.35 -5.74 8.56; Ti -2.45 -6.00 8.10; Ti 4.87 -3.52 8.53; Si 3.09 2.31 -9.71; Si 3.09 -2.04 -9.81; Co -1.73 -0.23 10.43; Si 1.48 1.86 10.48; Si 1.65 -2.44 10.36; Co 2.52 -0.16 10.49; Si -4.32 4.51 -9.00; Si 4.44 -4.26 -9.07; Co -0.01 1.03 -10.93; Co -2.19 -4.31 -9.89; Co 2.23 4.46 -9.82; Co 2.20 -4.28 -9.91; Co -2.20 4.44 -9.86; Si -2.68 -2.43 10.45; Si -2.64 1.87 10.61; Co 0.94 -6.50 -8.98; Si 0.90 -1.18 -11.09; Ti -5.15 4.84 8.69; Ti 3.57 -6.15 8.73; Co -1.73 4.02 10.46; Co 2.50 3.90 10.48; Co -1.84 -4.77 10.33; Si 0.89 3.12 -11.08; Co 0.01 -3.31 -11.12; Co 2.55 -4.66 10.34; Si -4.02 -0.31 11.08; Si -1.31 -6.45 -9.86; Co -4.35 1.02 -11.03; Si 0.33 -4.72 11.07; Co 3.84 -2.47 11.21; Si 3.06 -6.44 -9.85; Si 1.64 6.14 10.41; Co 5.32 -6.50 -8.96; Co -0.01 5.37 -11.12; Si -2.72 6.13 10.38; Si -4.03 3.98 11.08; Si 4.72 -4.77 11.04; Co -4.38 5.37 -11.20"}, "notes_on_the_results": {"doubts": ["r²SCAN gives CoSi moments here that are probably that functional's error, and which have moved its values at such interfaces by up to about 30%. So the other methods are the better guide.", "Some forms at the interface were set aside, since their host stayed below the clean cell's energy without the guest. So that cell isn't its own lowest form.", "A form at the interface that relaxed about 1.3 eV lower isn't counted, since in it the host took a lower form of its own, whose gain isn't in that figure.", "In r²SCAN, at the interface, the final single point has forces of up to 0.25 eV/Å, so the form may lie somewhat lower.", "In r²SCAN, at the interface, the cell without the guest is magnetic, which may be an artefact."]}, "run_times": ["relaxations with the learned potential PET-MAD, which propose the guest's sites, 3 runs (128 to 204 atoms): 115 to 735 s each on 16 vCPUs (AMD EPYC).", "r²SCAN relaxation, 2 runs (128 atoms): 131 to 212 s each on 8 vCPUs (AMD EPYC).", "r²SCAN single point, with a search for lower electronic states, in the DFT code, 3 runs (128 to 204 atoms): 32 to 570 s each on one H200.", "r²SCAN single point, with a search for lower electronic states, in the DFT code (128 atoms): 602 s on 16 vCPUs (AMD EPYC).", "PBEsol stresses of the perfect crystal, for its lattice, in the DFT code (8 atoms): 11 s on 16 vCPUs (AMD EPYC).", "PBEsol single point, with a search for lower electronic states, in the DFT code, 2 runs (128 atoms): 195 to 222 s each on 16 vCPUs (AMD EPYC).", "RPBE stresses of the perfect crystal, for its lattice, in the DFT code (8 atoms): 11 s on 16 vCPUs (AMD EPYC).", "RPBE single point, with a search for lower electronic states, in the DFT code, 2 runs (128 atoms): 271 to 379 s each on 16 vCPUs (AMD EPYC, Intel Xeon).", "r²SCAN relaxation, 16 runs (204 atoms): 248 to 1,118 s each on 16 vCPUs (AMD EPYC, AMD EPYC 9755, Intel Xeon, Intel Xeon 6975P-C).", "r²SCAN single point, with a search for lower electronic states, in the DFT code, in which at least one calculation stopped for want of memory (204 atoms): 12,739 s on 16 vCPUs (Intel Xeon).", "r²SCAN single point, with a search for lower electronic states, in the DFT code, 7 runs (204 atoms): 1,603 to 6,987 s each on 32 vCPUs (AMD EPYC, Intel Xeon).", "PBEsol single point, with a search for lower electronic states, in the DFT code (204 atoms): 648 s on 32 vCPUs (Intel Xeon 6975P-C).", "PBEsol single point, with a search for lower electronic states, in the DFT code, 2 runs (204 atoms): 26 to 52 s each on one H200.", "RPBE single point, with a search for lower electronic states, in the DFT code (204 atoms): 1,286 s on 32 vCPUs (Intel Xeon 6975P-C).", "RPBE single point, with a search for lower electronic states, in the DFT code, 2 runs (204 atoms): 42 to 53 s each on one H200.", "r²SCAN relaxation (204 atoms): 47 s on one H200.", "r²SCAN relaxation, in which at least one calculation stopped for want of memory, 3 runs: 1,204 to 4,797 s each on 16 vCPUs (AMD EPYC, Intel Xeon).", "r²SCAN relaxation, 4 runs (204 atoms): 45 to 94 s each on one H100.", "r²SCAN single point, with a search for lower electronic states, in the DFT code, 2 runs (204 atoms): 146 s each on one H100.", "PBEsol single point, with a search for lower electronic states, in the DFT code, 2 runs (204 atoms): 60 to 66 s each on one H100.", "RPBE single point, with a search for lower electronic states, in the DFT code, 2 runs (204 atoms): 61 to 64 s each on one H100."]}